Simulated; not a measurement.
{"formula": "BiSe2", "space_group": "C2/m", "property": "Seebeck coefficient against doping and temperature", "of": {"carriers": "holes"}, "method": {"name": "Boltzmann equation at a constant relaxation time, on r²SCAN's bands with spin–orbit coupling and without rVV10", "program": "The DFT code and BoltzTraP2 26.3.1", "known_error": "In our tests on 18 doped crystals with gaps under 1 eV in r²SCAN, it missed 76 measured coefficients by 24 μV/K in the median, and nine in ten by under 100. Our checks add no k-points between the lines that a note describes, so a value can occasionally be off by several times what they show, above all where many bands cross near an edge, as in a supercell."}, "notes": ["Each mass is that of one parabolic band with as many holes and the same conductivity or Seebeck coefficient. Those are of the holes alone, and count the undoped crystal's own among them.", "The values without an axis are for grains of all orientations side by side. In so low a symmetry the axes are the conductivity's principal ones, which are found anew at each doping and temperature.", "While one sign of carrier conducts, the coefficient depends on how the relaxation time changes with energy, and not on its length. The second set of values has scattering in proportion to the density of states, which in doped crystals missed measurements by more, nearly always falling short, and sometimes had the wrong sign.", "Doping only moves the Fermi level in the static crystal's bands, which is crude at 10²¹ per cm³. Phonon drag and polarons are left out, and whether the crystal can be so doped or so heated isn't calculated.", "The remaining notes are on the crystal's structure and ground state.", "The ground state's two gaps alone don't show whether spin–orbit coupling has inverted the bands.", "Without spin–orbit coupling, the gap in r²SCAN+rVV10 of a compound of Pb, Bi or Po can be far wider than the real one, as it is in PbTe and Bi₂Te₃.", "With spin–orbit coupling a gap in r²SCAN+rVV10 is usually too narrow, unless the bands are inverted, so it needn't be nearer the real one than the gap without."], "caution": "Some of these results are doubtful; see the notes after them.", "structure": {"cell": {"a": 16.75, "b": 4.163, "c": 12.066, "beta": 127.47}, "sites": [["Bi", "4i", 0.1102, 0, 0.394], ["Bi", "4i", 0.1987, 0, 0.0944], ["Se", "4i", 0.1552, 0, 0.8367], ["Se", "4i", 0.2895, 0, 0.6558], ["Se", "4i", 0.4152, 0, 0.4567], ["Se", "4i", 0.4636, 0, 0.0592]], "relaxed_in": "r²SCAN+rVV10", "starting_structure": "a calculated one from the Materials Project"}, "values": {"net_doping_per_cm3": [1e+18, 1e+19, 1e+20, 1e+21], "seebeck_coefficient_microvolt_per_K": {"300 K": [441, 250, 105, 47], "600 K": [490, 369, 196, 86], "900 K": [87, 352, 262, 116]}, "seebeck_coefficient_with_scattering_by_density_of_states_microvolt_per_K": {"300 K": [370, 180, 47, -16], "600 K": [263, 275, 103, -5], "900 K": [-127, 148, 155, 19]}, "seebeck_coefficient_by_axis_microvolt_per_K": {"best conducting": {"300 K": [434, 243, 113, 51], "600 K": [457, 380, 203, 89], "900 K": [8, 400, 268, 117]}, "second": {"300 K": [451, 261, 99, 37], "600 K": [536, 359, 186, 76], "900 K": [244, 315, 251, 111]}, "third": {"300 K": [411, 218, 68, 98], "600 K": [343, 362, 216, 131], "900 K": [-213, 215, 301, 154]}}, "conductivity_over_relaxation_time_1e18_per_ohm_m_s": {"300 K": [0.096, 0.93, 7.8, 46], "600 K": [0.082, 0.73, 6.5, 41], "900 K": [0.38, 0.67, 5.2, 36]}, "conductivity_over_relaxation_time_by_axis_1e18_per_ohm_m_s": {"best conducting": {"300 K": [0.15, 1.4, 12, 73], "600 K": [0.12, 1.1, 10, 66], "900 K": [0.6, 0.98, 8.1, 58]}, "second": {"300 K": [0.13, 1.3, 11, 58], "600 K": [0.12, 1.0, 9.0, 51], "900 K": [0.46, 0.93, 6.9, 44]}, "third": {"300 K": [0.012, 0.11, 0.64, 6.4], "600 K": [0.0093, 0.072, 0.59, 5.8], "900 K": [0.082, 0.086, 0.57, 5.3]}}, "undoped_seebeck_coefficient_microvolt_per_K": {"300 K": -104, "600 K": -8, "900 K": 25}, "undoped_seebeck_coefficient_with_scattering_by_density_of_states_microvolt_per_K": {"300 K": -637, "600 K": -290, "900 K": -158}, "undoped_seebeck_coefficient_by_axis_microvolt_per_K": {"best conducting": {"300 K": -233, "600 K": -106, "900 K": -53}, "second": {"300 K": 256, "600 K": 226, "900 K": 190}, "third": {"300 K": -542, "600 K": -348, "900 K": -261}}, "undoped_conductivity_over_relaxation_time_1e18_per_ohm_m_s": {"300 K": 0.00011, "600 K": 0.038, "900 K": 0.38}, "undoped_conductivity_over_relaxation_time_by_axis_1e18_per_ohm_m_s": {"best conducting": {"300 K": 0.00019, "600 K": 0.064, "900 K": 0.61}, "second": {"300 K": 0.0001, "600 K": 0.04, "900 K": 0.44}, "third": {"300 K": 2.7e-05, "600 K": 0.0085, "900 K": 0.088}}, "undoped_carriers_of_each_sign_per_cm3": {"300 K": 460000000000000.0, "600 K": 2.3e+17, "900 K": 3.4e+18}, "fermi_level_below_the_valence_band_top_eV": {"300 K": [-0.07, 0.0, 0.1, 0.28], "600 K": [-0.2, -0.08, 0.06, 0.26], "900 K": [-0.27, -0.19, -0.01, 0.23]}, "conductivity_mass_in_electron_masses": {"300 K": [0.29, 0.3, 0.36, 0.61], "600 K": [0.38, 0.39, 0.43, 0.69], "900 K": [0.51, 0.51, 0.54, 0.78]}, "seebeck_mass_in_electron_masses": {"300 K": [0.66, 0.68, 0.82, 1.6], "600 K": [0.88, 0.89, 1.0, 1.5], "900 K": [1.1, 1.1, 1.2, 1.4]}, "highest_power_factor_over_relaxation_time_1e10_W_per_m_K2_s": {"300 K": 11, "600 K": 32, "900 K": 51}, "doping_at_that_power_factor_per_cm3": {"300 K": 7e+20, "600 K": 6e+20, "900 K": 6e+20}, "seebeck_coefficient_at_that_power_factor_microvolt_per_K": {"300 K": 57, "600 K": 107, "900 K": 146}, "with_a_coefficient_of_at_least_100_microvolt_per_K": {"highest_power_factor_over_relaxation_time_1e10_W_per_m_K2_s": {"300 K": 8.6}, "doping_at_that_power_factor_per_cm3": {"300 K": 9e+19}, "seebeck_coefficient_at_that_power_factor_microvolt_per_K": {"300 K": 112}}, "gap_of_these_bands_eV": 0.49}, "ground_state": {"method": "r²SCAN+rVV10", "program": "dft", "energy_above_hull_meV_per_atom": 15, "magnetic_order": "none"}, "notes_on_the_results": {"notes": ["The undoped crystal's own electrons and holes change the coefficient by 10 μV/K or more up to 10¹⁸ per cm³ at 600 K and up to 10¹⁹ at 900 K, and the second set's often at heavier doping and lower temperature too. Those values hang on the gap, and on giving electrons and holes the same relaxation time. r²SCAN usually makes a gap too narrow. HSE06 gives these bands a gap of 0.70 eV.", "The bands have a gap of 0.49 eV, against a gap of 0.96 eV without spin–orbit coupling.", "Within 0.3 eV of their top, the valence bands have maxima at a point near k = (0.99, 0.26, −0.5) (2 valleys), at Γ (one valley, 0.18 eV lower) and at a point near k = (0.99, 0.24, −0.52) (2 valleys, 0.19 eV lower). Here k is in the reciprocal axes of the conventional cell. Valleys with a barrier of under 15 meV between them count as one. Where two bands cross, the interpolation can make the crossing look like a valley.", "The sums count the calculated bands' states within 1.2 eV of the band edges, with BoltzTraP2's limit on the Fermi function's argument (fd._FD_XMAX) set to 60. For the second set, our script finds the mean squared velocity at each energy in bins of 0.005 meV, on up to eight randomly shifted k-meshes.", "BoltzTraP2 interpolated the bands from 839 k-points that symmetry leaves distinct, and misses further points near the edges by about 1 meV. The crystal's lattice planes lie up to 9.6 Å apart, so each k-point near a band edge was put on a line of 12 across the zone, at right angles to those planes. As a check, the sums were repeated with lines of half as many, and with a Fourier series that is smoother from one line to the next, each time with other random shifts. That changes the given tables of Seebeck coefficients and conductivities by 1% or less, with a coefficient's size taken as at least 86 μV/K and at most 500.", "The undoped values hang on the gap, and the coefficient above all on the assumption that electrons and holes have the same relaxation time. At 900 K the two sets disagree even in its sign, so the bands alone don't settle it. At 300 K they hold only for a perfect crystal, since a real one's defects can outnumber so few carriers.", "The highest power factor is sought among the dopings of 10¹⁷ to 10²¹ per cm³ that give the coefficient the carriers' own sign, and leave the Fermi level within 0.5 eV of the gap. At 300 K its coefficient is under 100 μV/K in size, so the carriers' own conduction of heat would leave a poor thermoelectric."]}, "run_times": {"this_property": ["r²SCAN single point, 2 runs (12 atoms): 12 s (36 k-points) and 25 s (120 k-points) on 4 vCPUs (AMD EPYC).", "r²SCAN single point with band energies (12 atoms, 36 k-points, bands at 74 k-points): 11 s on 16 vCPUs (AMD EPYC).", "r²SCAN single point with band energies, 4 runs (12 atoms, 36 k-points): from 16 s (bands at 15 k-points) to 22 s (bands at 45 k-points) on 4 vCPUs (AMD EPYC), summing to 72 s.", "r²SCAN+SOC single point with band energies, 8 runs (12 atoms, 36 k-points): from 23 s (bands at 36 k-points) to 3.5 min (bands at 148 k-points) on 16 vCPUs, summing to 9.7 min.", "BoltzTraP2, band interpolation and Boltzmann transport, 3 runs (12 atoms, 10 bands): from 25 s to 60 s (both of those: 839 irreducible k-points) on 4 vCPUs (Intel Xeon), summing to 2.0 min.", "BoltzTraP2, band interpolation and search for valleys (12 atoms, 10 bands, 402 irreducible k-points): 9 s on 4 vCPUs (AMD EPYC).", "Together these used 2.9 vCPU-hours."]}}